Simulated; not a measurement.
{"formula": "Ba2CaAlSn2", "space_group": "Ibam", "property": "electric field gradients and quadrupole couplings", "method": {"name": "r²SCAN", "program": "dft", "known_error": "In our tests on 74 crystals, 83 quadrupole couplings of various elements lay typically 10% from the measured ones, and within 25% four times in five, though small ones can be far off."}, "notes": ["The gradients are for atoms at rest. Vzz is the tensor's principal value of largest size. A coupling is the size of eQVzz/h, for the isotope's tabulated quadrupole moment Q (Stone, IAEA, INDC(NDS)-0833, 2021).", "Spin–orbit coupling is left out, which can move the gradients at and beside Sn. In our tests it moved some heavy elements' by next to nothing, and Bi's in Bi₂Se₃ by over half."], "caution": "Some of these results are doubtful; see the notes after them.", "structure": {"cell": {"a": 7.261, "b": 15.839, "c": 7.314}, "sites": [["Ba", "8j", 0.2301, 0.3309, 0], ["Ca", "4a", 0, 0, 0.25], ["Al", "4b", 0.5, 0, 0.25], ["Sn", "8j", 0.2269, 0.6022, 0]], "relaxed_in": "r²SCAN", "starting_structure": "a calculated one from the Alexandria database"}, "values": {"sites": {"Ba": {"Vzz_1e21_V_per_m2": 6.56, "asymmetry": 0.76, "isotope": "137Ba", "quadrupole_coupling_size_MHz": 37.4, "highest_NQR_line_MHz": 20.4}, "Ca": {"Vzz_1e21_V_per_m2": 1.97, "asymmetry": 0.61, "isotope": "43Ca", "quadrupole_coupling_size_MHz": 1.95, "highest_NQR_line_MHz": 0.401}, "Al": {"Vzz_1e21_V_per_m2": 0.7, "asymmetry": 0.36, "Vzz_axis": "along c", "isotope": "27Al", "quadrupole_coupling_size_MHz": 2.48, "highest_NQR_line_MHz": 0.726}, "Sn": {"Vzz_1e21_V_per_m2": -15.3, "asymmetry": 0.52}}}, "ground_state": {"method": "r²SCAN", "program": "dft", "energy_above_hull_meV_per_atom": 107, "magnetic_order": "none"}, "notes_on_the_results": {"notes": ["By Löwdin's projections, Al's p orbital along the axis of Vzz holds 0.60 electrons, and the two across it 0.68 each on average. These counts move charge from anions to cations, so they compare only between sites with like neighbours, and to about 0.03 electron. In our tests an imbalance of under 0.2 electron followed the gradient poorly.", "At Ba, Ca and Sn, a coarser mesh of k-points may change the gradient by up to a quarter, or by 0.04 × 10²¹ V/m² where it is small."]}, "run_times": {"this_property": ["r²SCAN single point with electric field gradients, 2 runs (12 atoms): 5 s (200 k-points) and 13 s (480 k-points) on 16 vCPUs (AMD EPYC).", "r²SCAN single point (12 atoms, 200 k-points): 21 s on 16 vCPUs (Intel Xeon).", "Together these used 10 vCPU-minutes."]}}